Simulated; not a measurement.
{"formula": "AlN", "space_group": "P6_3mc", "property": "the electronic permittivity and Born charges in a chosen functional, on the same structure", "method": {"name": "the electrons' response, starting from the crystal as relaxed in r²SCAN", "program": "our DFT code", "settings": {"functional": "pbesol"}, "run_in": "PBEsol", "as_run": ["Our DFT code calculated the response to a field by perturbation theory in PBEsol, on the structure from r²SCAN."], "by_quantity": ["birefringence: PBEsol, on the structure from r²SCAN, of the electrons alone, at long wavelengths; in size", "electronic permittivity: PBEsol, on the structure from r²SCAN", "refractive index: PBEsol, on the structure from r²SCAN, of the electrons alone, at long wavelengths"], "in_general": "Perturbation theory in the chosen functional, with no U, gives the electrons' response to a uniform field, with local fields and exchange and correlation. The structure and magnetic order stay the ground state's, so a difference between functionals is the electrons' alone. Against about 20 crystals' measurements, the mean permittivity in PBEsol was typically 10% high, in r²SCAN 4% high and in HSE06 2% off, more at narrow gaps. Our DFT code, or in a repeat VASP, gives the permittivity and the Born charges, and our own scripts impose the crystal's symmetry and the charges' sum rule, and take square roots for the indices."}, "notes": ["Our DFT code calculated the response to a field by perturbation theory in PBEsol, on the structure from r²SCAN."], "structure": {"cell": {"a": 3.107, "c": 4.978}, "sites": [["Al", "2b", "1/3", "2/3", 0], ["N", "2b", "1/3", "2/3", 0.3816]], "relaxed_in": "r²SCAN", "starting_structure": "a measured one from the Crystallography Open Database"}, "values": {"electronic_permittivity_in_PBEsol": 4.56, "refractive_index_in_PBEsol": 2.136, "birefringence_in_PBEsol": 0.054}, "notes_on_the_results": {"notes": ["Electronic permittivity ε∞, with the ions held: 4.48 in the plane of a and b and 4.72 along c, with a mean of 4.56. Well below the gap and above the vibrations, the mean gives a refractive index of 2.136, and the birefringence is 0.054, with the higher index for a field along c.", "Born charges in e, as means over directions: Al +2.58, N −2.58."]}, "run_times": {"this_calculation": ["Our DFT code, PBEsol single point (4 atoms, 320 k-points): 1 s on 4 vCPUs (Intel Xeon).", "Our DFT code, PBEsol DFPT permittivity and Born charges with their ground state (4 atoms, 320 k-points, 384-point k-mesh for the field's response in a reduced basis): 32 s on 4 vCPUs (Intel Xeon).", "Together these used 2.2 vCPU-minutes."]}}